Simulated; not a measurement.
{"formula": "GaAs", "space_group": "F-43m", "property": "the elastic constants, and the bulk, shear and Young's moduli", "method": {"name": "small strains, starting from the crystal as relaxed in AM05", "program": "VASP 6.6.1", "run_in": "AM05", "as_run": ["VASP strained the relaxed crystal, in AM05."], "in_general": "The cell is strained slightly along each independent direction, its atoms are relaxed, and the elastic constants are read from the stresses, in the ground state's own method and magnetic order. The moduli are Hill's means for a dense polycrystal at 0 K. They say how a perfect crystal gives at first, and nothing of when it yields or breaks. Our DFT code, VASP or ABINIT gives the forces and stresses, and our own scripts fit the constants to them. Outside our DFT code they also relax the atoms, and they correct VASP's stress for its cutoff."}, "notes": ["VASP strained the relaxed crystal, in AM05."], "structure": {"cell": {"a": 5.669}, "sites": [["Ga", "4a", 0, 0, 0], ["As", "4c", 0.25, 0.25, 0.25]], "relaxed_in": "AM05", "starting_structure": "a measured one from the Crystallography Open Database"}, "values": {"bulk_modulus_in_GPa": 67, "shear_modulus_in_GPa": 44, "Young's_modulus_in_GPa": 108}, "notes_on_the_results": {"notes": ["Elastic constants in GPa (atoms relaxed under strains of about 1%): C₁₁ = 108, C₁₂ = 46.9, C₄₄ = 55.8.", "A polycrystal, by Hill's mean: bulk modulus 67.3 GPa, shear modulus 43.9 GPa, Young's modulus 108 GPa, Poisson's ratio 0.23."]}, "run_times": {"this_calculation": ["The learned potential PET-OMat, finite-difference Hessian to precondition DFT's relaxation, 2 runs (2 atoms): 10 to 11 s each on 4 vCPUs (AMD EPYC).", "VASP, AM05 relaxation in a fixed cell for the elastic constants, 2 runs (2 atoms, 20×20×20 k-mesh, 3 steps): 2.7 min each on 16 vCPUs (AMD EPYC).", "Together these used 89 vCPU-minutes."]}}